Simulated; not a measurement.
{"formula": "Pd7P3", "space_group": "R-3", "property": "electric field gradients and quadrupole couplings", "method": {"name": "r²SCAN", "program": "dft", "known_error": "In our tests on 74 crystals, 83 quadrupole couplings of various elements lay typically 10% from the measured ones, and within 25% four times in five, though small ones can be far off."}, "notes": ["The gradients are for atoms at rest. Vzz is the tensor's principal value of largest size. A site's number counts its element's sites in the structure's order."], "caution": "Some of these results are doubtful; see the notes after them.", "structure": {"cell": {"a": 11.983, "c": 7.127}, "sites": [["Pd", "6c", 0, 0, 0.1987], ["Pd", "18f", 0.0306, 0.2364, 0.3819], ["Pd", "18f", 0.072, 0.5735, 0.6516], ["P", "18f", 0.0089, 0.1931, 0.7177]], "relaxed_in": "r²SCAN", "starting_structure": "a measured one from the Crystallography Open Database"}, "values": {"sites": {"Pd1": {"Vzz_1e21_V_per_m2": null}, "Pd2": {"Vzz_1e21_V_per_m2": null}, "Pd3": {"Vzz_1e21_V_per_m2": null}, "P": {"Vzz_1e21_V_per_m2": 2.02, "asymmetry": 0.7, "Vzz_axis": "at 79° to its shortest bond (to Pd)"}}}, "ground_state": {"method": "r²SCAN", "program": "dft", "energy_above_hull_meV_per_atom": 5, "magnetic_order": "none"}, "notes_on_the_results": {"notes": ["In 10²¹ V/m², Vzz comes out as −7.16 (asymmetry 0.00) at Pd1, +2.61 (asymmetry 0.97) at Pd2 and −6.83 (asymmetry 0.52) at Pd3. That isn't given as a value, since it's what is left of large parts that cancel, on which our codes have disagreed.", "By Löwdin's projections, P's p orbital along the axis of Vzz holds 1.18 electrons, and the two across it 1.20 each on average. These counts move charge from anions to cations, so they compare only between sites with like neighbours, and to about 0.03 electron. In our tests an imbalance of under 0.2 electron followed the gradient poorly.", "Where the asymmetry is near 1, Vzz's sign and axis say little.", "The remaining notes are on the crystal's structure and ground state.", "The crystal's relaxation began in space group R3 with 20 atoms in the primitive cell, and ended within 0.03 Å of the higher symmetry of space group R-3."]}, "run_times": {"this_property": ["r²SCAN single point with electric field gradients, 2 runs (20 atoms): 17 s (7×7×7 k-mesh) and 37 s (9×9×9 k-mesh) on 16 vCPUs (AMD EPYC).", "r²SCAN single point (20 atoms, 7×7×7 k-mesh): 32 s on 16 vCPUs (AMD EPYC).", "Together these used 23 vCPU-minutes."]}}